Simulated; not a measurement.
{"formula": "Ca2AgCuF8", "space_group": "P-1", "property": "relaxed structure and formation energy", "method": {"name": "r²SCAN+U (U = 3 eV on Cu)", "program": "dft", "known_error": "On oxides, oxysalts and halides of mono- and divalent Cu in our tests, each left out of the fit of its elements' energies, it missed measured formation enthalpies by 0.02 eV per atom on average. Its competing phases and elements may have used any of our builds. Put on one zero, their energies agreed within 0.13 meV per atom in nine of ten, but about one magnetic run in fifty ended in another state."}, "notes": ["A learned potential took the relaxation's first steps, and DFT finished it. No distortion of lower symmetry was looked for, except any that an order of spins or orbitals brings, so the crystal may be unstable against one.", "The hull is built from a list of measured and predicted phases of these elements, in the same method. Most of those were relaxed by a learned potential and then loosely by DFT, which in a few left the potential's cell as it was.", "The energies of the metals with a U, and of O₂, F₂ and Cl₂, each have a shift that is fitted to measured formation enthalpies.", "A label such as F1 counts that element's sites, in the structure's order.", "The formation energy is relative to fcc Ag, fcc Ca, Cu's fitted energy and F₂'s fitted energy.", "Our list of phases has no other structure of this formula, so none was compared.", "r²SCAN+U can choose the wrong magnetic order, or give one to a crystal that really has none.", "Where Cu is beyond divalent, the gap and the moments can be false: r²SCAN with a U gave both to LaCuO₃, whose films are paramagnetic metals (Wang et al., arXiv:2504.07369, 2025)."], "caution": "Some of these results are doubtful; see the notes after them.", "structure": {"cell": {"a": 3.903, "b": 5.325, "c": 7.79, "alpha": 82.4, "beta": 88.92, "gamma": 82.18}, "sites": [["Ag", "1a", 0, 0, 0], ["Ca", "2i", 0.4971, 0.49, 0.2558], ["Cu", "1b", 0, 0, 0.5], ["F", "2i", 0.053, 0.2681, 0.7782], ["F", "2i", 0.0572, 0.225, 0.2945], ["F", "2i", 0.4075, 0.7616, 0.4716], ["F", "2i", 0.449, 0.7464, 0.9745]], "relaxed_in": "r²SCAN+U (U = 3 eV on Cu)", "before_relaxation": {"source": "a calculated one from the Alexandria database", "space_group": "P-1", "cell": {"a": 3.984, "b": 5.433, "c": 7.956, "alpha": 81.78, "beta": 88.48, "gamma": 81.61}, "sites": [["Ag", "1a", 0, 0, 0], ["Ca", "2i", 0.4961, 0.4889, 0.2554], ["Cu", "1b", 0, 0, 0.5], ["F", "2i", 0.0546, 0.2772, 0.7831], ["F", "2i", 0.0623, 0.2233, 0.297], ["F", "2i", 0.3972, 0.7565, 0.4708], ["F", "2i", 0.4454, 0.7443, 0.9718]]}}, "values": {"formation_energy_eV_per_atom": -2.913, "energy_above_hull_meV_per_atom": 37, "band_gap_eV": 1.33, "gap_is_direct": false, "least_direct_gap_eV": 1.68, "density_g_per_cm3": 4.22, "volume_Å3_per_atom": 13.25, "magnetic_order": "ferrimagnetic", "kind_of_order_is_decided_in_this_method": true, "net_moment_μB_per_formula_unit": 0.0, "dimensions_of_bonding": 3, "is_polar": false, "nearest_neighbours_Å": {"Cu–F": 1.9, "Ag–F": 2.08, "Ca–F": 2.31}, "neighbours": {"Ag": "8 F (4 at 2.08 to 2.12 and 4 at 2.71 to 2.75 Å)", "Ca": "8 F at 2.31 to 2.44 Å [CaF₈ cube]", "Cu": "8 F (4 at 1.90 to 1.92 and 4 at 2.77 to 2.81 Å) [CuF₄ square, angles 84 to 96°]", "F1": "1 Ag at 2.12 Å, 2 Ca at 2.31 and 2.35 Å and 1 Cu at 2.77 Å", "F2": "1 Cu at 1.90 Å, 2 Ca at 2.36 and 2.44 Å and 1 Ag at 2.75 Å", "F3": "1 Cu at 1.92 Å and 2 Ca at 2.35 and 2.36 Å", "F4": "2 Ag at 2.08 and 2.71 Å and 2 Ca at 2.31 and 2.42 Å"}, "shortest_distances_of_other_pairs_Å": {"Ca–Cu": 3.42, "Ag–Ca": 3.52, "Ca–Ca": 3.82, "Ag–Cu": 3.9, "Ag–Ag": 3.9, "Cu–Cu": 3.9}, "lowest_mixture_of_other_formulas": [{"formula": "CaAgF4", "space_group": "I4/mcm", "share_of_atoms": 0.5, "formation_energy_eV_per_atom": -2.812, "structure_is_by_analogy": true}, {"formula": "CaCuF4", "space_group": "I4/mcm", "share_of_atoms": 0.5, "formation_energy_eV_per_atom": -3.088, "structure_is_from": "the Materials Project"}], "energy_above_that_mixture_meV_per_atom": 37}, "notes_on_the_results": {"notes": ["The lowest orders that were compared lie within 1 meV per magnetic atom of each other, so in this method the crystal would order only below about 10 K, if at all, unless other pairs of spins couple more strongly.", "Through its 8 F, Ag shares edges with 2 Ag, 8 Ca and 2 Cu. Through its 8 F, Ca shares edges with 4 Ag, 4 Ca and 4 Cu. Through its 8 F, Cu shares edges with 2 Ag, 8 Ca and 2 Cu.", "Occupations of the d shells' natural orbitals, out of 1 for each spin, with U = 3 eV on Cu: Cu, majority 1.00 × 2, 0.99 × 3 and minority 1.00 × 2, 0.99, 0.98, 0.23.", "The electrons with a U may settle in several states, and this is the lowest that a search found in this cell.", "The band gap runs from the top of the valence bands at the zone-boundary point k = (0.5, 0, 0.5) in the spin of the positive moments to the bottom of the conduction bands at the zone-boundary point k = (0.5, 0.5, 0.5) in the other. The least direct gap within one spin lies at Γ. Here k is in the reciprocal axes of the conventional cell.", "The crystal has moments on Ag, which has no U, and in our tests on such compounds the gap in r²SCAN+U was typically a third of HSE06's."]}, "run_times": {"relaxation_and_ground_state": ["The learned potential PET-MAD, first guess at the structure, which DFT may not use (12 atoms): 10 s on 4 vCPUs (Intel Xeon).", "r²SCAN+U single point, 11 runs (12 atoms): from 9 s (60 k-points, light settings) to 22 s (72 k-points, spin-polarised) on 4 vCPUs (AMD EPYC), summing to 2.9 min.", "r²SCAN+U single point, 13 runs (spin-polarised): from 9 s (24 atoms, 36 k-points, light settings) to 26 s (24 atoms, 120 k-points) on 16 vCPUs (AMD EPYC), summing to 3.1 min.", "r²SCAN+U search for the lowest filling of the orbitals, 2 runs (12 atoms, 18 k-points, spin-polarised, light settings): 12 to 22 s each on 4 vCPUs (AMD EPYC).", "r²SCAN+U relaxation (12 atoms, 126 k-points, spin-polarised, 6 steps): 21 s on 16 vCPUs (AMD EPYC).", "r²SCAN+U single point with band energies, 2 runs (12 atoms, 240 k-points, spin-polarised): 21 s (bands at 74 k-points) and 32 s (bands at 214 k-points) on 16 vCPUs (AMD EPYC).", "Together these used 84 vCPU-minutes."]}}